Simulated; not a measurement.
{"formula": "TaZnAl4", "space_group": "Pmmm", "property": "orbital make-up of the electronic states", "method": {"name": "r²SCAN, with Löwdin's projections of the states", "program": "our DFT code", "known_error": "In our tests on 61 crystals, our DFT code and VASP agreed within 0.05 eV on a centre and 1 point on a share nine times in ten, but another choice of orbitals often changes a share by 10 to 60% of itself, and typically moves a centre by 0.1 eV, or by 0.3 for an early metal's d and 0.7 for a metal's p."}, "notes": ["Our DFT code projects the states on free atoms' orbitals, made orthogonal by Löwdin's method, and our own script averages over energy, so counts and shares are approximate.", "A shell's centre is the mean energy of the middle 80% of its filled states, over all its element's atoms, and its marks are the means around their 10% and 90% points. Its count includes its share of the bonds, so a formally empty shell has one too.", "In our tests against measurement (in arXiv:1505.05245 and arXiv:2007.11150), r²SCAN put the d states of Zn and Cd 1.6 to 3.2 eV too high.", "Energies are from the Fermi level, and states are counted down to −17 eV. A shell may have gaps between its marks, so its centre is a mean and needn't be a level. Weight in a distant band can pull a mark far out, and the centre too.", "Densities of states are of both spins, and are converged to about 5%, except beside narrow peaks and in dips. Those at the Fermi level are averaged over about 0.1 eV, so beside a steep edge they take in its tail.", "The rest of the states lies in shells that aren't named, such as most elements' outer s, or in no orbital, as between the atoms. Most metals' empty p shells aren't projected on, so their neighbours' counts and shares take in part of that weight.", "These states are calculated without spin–orbit coupling, which would split Ta 5d."], "values": {"filled_shells": {"Ta 5d": {"electrons_per_atom": 4.4, "centre_eV": -2.28, "lower_mark_eV": -5.4, "upper_mark_eV": -0.6}, "Zn 3d": {"electrons_per_atom": 9.9, "centre_eV": -7.95, "lower_mark_eV": -8.3, "upper_mark_eV": -7.5}, "Al 3p": {"electrons_per_atom": 2.3, "centre_eV": -4.12, "lower_mark_eV": -8.5, "upper_mark_eV": -1.0}}, "states_at_the_fermi_level_per_eV_per_atom": 0.3, "mean_states_per_eV_per_atom_in_ranges_from_the_fermi_level": {"−1.5 to 0 eV": 0.46, "−0.3 to 0 eV": 0.28, "0 to 0.3 eV": 0.3, "0 to 1.5 eV": 0.37}, "shares_at_the_fermi_level_percent": {"Ta 5d": 42, "Al 3p": 39, "Zn 3d": 1, "the rest": 19}, "states_at_the_fermi_level_per_eV_per_atom_of_its_element": {"Ta 5d": 0.75, "Zn 3d": 0.011, "Al 3p": 0.17}}, "structure": {"cell": {"a": 3.019, "b": 3.826, "c": 8.228}, "sites": [["Ta", "1a", 0, 0, 0], ["Zn", "1h", 0.5, 0.5, 0.5], ["Al", "2q", 0, 0, 0.336], ["Al", "2t", 0.5, 0.5, 0.1689]], "relaxed_in": "r²SCAN", "starting_structure": "a calculated one from the Alexandria database"}, "ground_state": {"method": "r²SCAN", "program": "our DFT code", "energy_above_hull_meV_per_atom": 120, "magnetic_order": "none"}, "notes_on_the_results": {"notes": ["Within 1.5 eV of the Fermi level the density of states, per eV and atom and averaged over about 0.1 eV, is highest (0.75) at −1.40 eV. It stays above half of that from −2.58 to −0.63 eV, which reaches beyond those 1.5 eV. Within 1.5 eV of the Fermi level it is lowest (0.28) at −0.20 eV."]}, "run_times": {"this_property": ["Our DFT code, r²SCAN single point with density of states (6 atoms, 540 k-points, 2,992-point k-mesh for the density of states): 9 s on 16 vCPUs (AMD EPYC)."]}}